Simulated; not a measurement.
{"material": "amorphous Al₀.₆Ti₀.₄O₁.₇ on monolayer MoTe₂", "family": "amorphous insulators on monolayer channels", "design": {"channel": "MoTe2", "host": "Al", "guest": "Ti", "share": 0.4, "nitrogen": 0}, "what": "one periodic stack of amorphous Al₀.₆Ti₀.₄O₁.₇ and monolayer MoTe₂, with two interfaces", "formula": "Al34Mo12Ti23H8O101Te24", "method": "A stack is periodic, with one perfect trigonal prismatic sheet of 12 formula units between the two faces of a film of the insulator. The film was melted and quenched alone by the learned potential PET-MAD, with every mass set to 25 u, and four hydrogens on each face, which extra anions balance (two H₂O in an oxide). Restraints kept it within 21 Å, the anions apart, and each hydrogen on an anion near its face. That potential, with D3's dispersion, laid the sheet on the film and set the stack's height. Then r²SCAN+rVV10 relaxed its atoms for up to about eight steps at Γ, and r²SCAN at one other k-point lined up the sheet and the film's middle by the potentials at their atoms. The insulator's edges are medians over 6 cells of the glass alone, which PET-MAD quenched and r²SCAN relaxed. They are from PBE0 with 1/ε∞ of exact exchange, in one snapshot of PET-MAD's zero-point and 300 K vibrations. The sheet is cut from the 2H crystal, as r²SCAN+rVV10 relaxes that. Its edges are the free sheet's in HSE06, each moved as spin–orbit coupling moves r²SCAN's. The code is our DFT code, but for the crystal, the spin–orbit shifts and the glass's ε∞, which are VASP's.", "check_against_measurements": {"summary": "This method failed its check, against 20 barriers for holes by photoemission on MoS₂ and WS₂ of one or more layers. A change of insulator was 1.31 eV off (root mean square), where 0.5 was allowed and predicting no change gives 1.28. The values were 1.0 eV off, and the worst, one each of TiO₂ and ZnO, 2.5 eV. Three changes of channel on silica were 0.95 eV off, against 0.57. Six conduction edges by internal photoemission were from 0.4 eV too low to 1.4 eV too high. These figures are from before hydrogen was tethered to the anions in the melt. The channel's gap, which the barrier for electrons subtracts, is unchecked, as are the density, the permittivity and the bonds.", "properties": {}}, "caveats": ["The barriers rest on the dipoles of the film's faces, which the potential and the assumed amount of hydrogen set, and the standard errors leave that out. The potential feels no long-range field, and nothing keeps a film unpolarised. So a stack's barriers are for the film's middle, between faces whose own can differ by 2 eV. An insulator that is grown on a sheet may meet it quite differently, and its screening of the sheet's gap isn't included.", "A stack has a gap if r²SCAN gives it over 0.3 eV at its one k-point. The others are averaged in, and the mean is unsound if they are the majority.", "By our own rule, a cell is partly crystallised if its cations' strongest Bragg peak is over half a perfect crystal's. Glassy ones have 0.15 to 0.4 of it, and some lie between.", "The hybrid's gaps of these glasses can miss those of real films by about 2 eV either way. Silica's is 9.9 eV against a measured 8.9 (Afanas'ev and Stesmans, 2000).", "The quick quench leaves defects in some films, such as molecules of water, or silicon with under four anions."], "this_stack": {"electron_barrier_ev": 0.27, "hole_barrier_ev": 4.208, "r2scan_gap_at_one_k_point_ev": 0.485}, "mean_of_all_stacks": {"electron_barrier_ev": 0.632, "hole_barrier_ev": 3.848, "percent_with_a_gap": 100.0}, "partly_crystallised": false, "strongest_bragg_peak_of_the_cations": 0.191, "closest_pair_across_without_hydrogen": {"atoms": "Te–O", "angstrom": 2.97}, "hydrogens_on_no_anion": 0, "oxygens_with_two_or_more_hydrogens": 2, "quench_ps": 14.7, "structure_from_learned_potential": {"lattice_angstrom": [[12.271, 0.0, 0.0], [-6.135, 10.627, 0.0], [0.0, 0.0, 24.992]], "sites_fractional": [["Mo", 0.175, 0.6572, 0.0716], ["Te", 0.8444, 0.3217, 0.0023], ["Te", 0.8443, 0.3252, 0.1427], ["Mo", 0.3422, 0.9914, 0.071], ["Te", 0.0084, 0.6572, 0.9991], ["Te", 0.0081, 0.6574, 0.143], ["Mo", 0.177, 0.1584, 0.072], ["Te", 0.8406, 0.8246, 0.9999], ["Te", 0.8426, 0.825, 0.144], ["Mo", 0.3425, 0.4906, 0.0722], ["Te", 0.0093, 0.1567, 0.0012], ["Te", 0.0106, 0.1572, 0.1444], ["Mo", 0.5077, 0.8237, 0.0721], ["Te", 0.1764, 0.4902, 0.9999], ["Te", 0.1773, 0.4924, 0.1443], ["Mo", 0.5085, 0.3244, 0.0716], ["Te", 0.1749, 0.9912, 0.9994], ["Te", 0.1757, 0.9906, 0.1432], ["Mo", 0.6755, 0.658, 0.0723], ["Te", 0.3426, 0.3246, 0.9994], ["Te", 0.3426, 0.3243, 0.144], ["Mo", 0.8414, 0.9911, 0.0725], ["Te", 0.5089, 0.6573, 1.0], ["Te", 0.5088, 0.6576, 0.144], ["Mo", 0.6734, 0.1561, 0.0725], ["Te", 0.3421, 0.8237, 0.9995], ["Te", 0.3412, 0.8246, 0.1434], ["Mo", 0.8422, 0.4917, 0.0712], ["Te", 0.5096, 0.1585, 0.9993], ["Te", 0.5064, 0.1569, 0.1432], ["Mo", 0.0081, 0.8241, 0.0715], ["Te", 0.6748, 0.4919, 0.9997], ["Te", 0.6756, 0.4905, 0.1434], ["Mo", 0.0129, 0.3244, 0.0729], ["Te", 0.6736, 0.9902, 0.001], ["Te", 0.6739, 0.9901, 0.1439], ["O", 0.2275, 0.7259, 0.4087], ["O", 0.1083, 0.3945, 0.7831], ["O", 0.6365, 0.9241, 0.6595], ["O", 0.7462, 0.5229, 0.3945], ["Al", 0.456, 0.8485, 0.6547], ["Al", 0.7545, 0.0699, 0.7011], ["Al", 0.3986, 0.3531, 0.7286], ["Al", 0.3828, 0.4186, 0.3561], ["O", 0.6377, 0.7214, 0.6541], ["O", 0.5267, 0.4548, 0.6881], ["O", 0.8266, 0.8372, 0.8249], ["O", 0.3292, 0.6979, 0.492], ["O", 0.7104, 0.7687, 0.5575], ["O", 0.4601, 0.7662, 0.7148], ["O", 0.7354, 0.5292, 0.6518], ["O", 0.5762, 0.6238, 0.8637], ["Ti", 0.8431, 0.8981, 0.3906], ["O", 0.4638, 0.9315, 0.5063], ["O", 0.071, 0.5072, 0.8593], ["O", 0.2298, 0.1177, 0.4597], ["Ti", 0.2136, 0.0199, 0.3908], ["Ti", 0.9031, 0.9583, 0.7764], ["Al", 0.6342, 0.8248, 0.6012], ["Al", 0.8853, 0.1343, 0.8637], ["O", 0.5965, 0.5523, 0.4811], ["O", 0.2591, 0.0804, 0.6644], ["Al", 0.8362, 0.5145, 0.6042], ["O", 0.6789, 0.1995, 0.2457], ["O", 0.4675, 0.7972, 0.3857], ["O", 0.2769, 0.4258, 0.8812], ["O", 0.4799, 0.99, 0.6203], ["Al", 0.476, 0.8256, 0.4577], ["O", 0.3512, 0.0612, 0.5545], ["Al", 0.5708, 0.7343, 0.3879], ["Ti", 0.4201, 0.5125, 0.8397], ["O", 0.9579, 0.0992, 0.8117], ["Al", 0.0914, 0.1984, 0.3756], ["O", 0.6319, 0.3025, 0.7866], ["O", 0.7401, 0.1835, 0.6545], ["O", 0.1345, 0.5643, 0.3215], ["O", 0.4071, 0.212, 0.7408], ["O", 0.4966, 0.2926, 0.4968], ["O", 0.2338, 0.3634, 0.3858], ["O", 0.076, 0.4187, 0.4328], ["O", 0.8867, 0.3884, 0.3796], ["Al", 0.1387, 0.4057, 0.8545], ["Al", 0.8728, 0.132, 0.3176], ["Al", 0.1833, 0.3624, 0.4622], ["O", 0.6748, 0.958, 0.5523], ["O", 0.4077, 0.3367, 0.305], ["O", 0.0311, 0.6907, 0.4718], ["Al", 0.6753, 0.6181, 0.6913], ["O", 0.9956, 0.662, 0.3644], ["Ti", 0.3265, 0.6202, 0.5544], ["O", 0.0507, 0.3327, 0.6336], ["O", 0.7759, 0.1912, 0.8522], ["O", 0.4551, 0.7579, 0.5959], ["O", 0.9447, 0.4116, 0.5189], ["O", 0.2507, 0.499, 0.6967], ["O", 0.7688, 0.9402, 0.7354], ["Ti", 0.3427, 0.1691, 0.6066], ["Ti", 0.461, 0.4368, 0.5251], ["O", 0.0048, 0.6702, 0.7881], ["O", 0.8193, 0.0041, 0.9048], ["Ti", 0.7127, 0.4325, 0.8402], ["Al", 0.6305, 0.1496, 0.3102], ["O", 0.2327, 0.9215, 0.4617], ["O", 0.8016, 0.4283, 0.9008], ["O", 0.1643, 0.1129, 0.3563], ["O", 0.1984, 0.1292, 0.5688], ["O", 0.5716, 0.7517, 0.4613], ["O", 0.9814, 0.442, 0.7134], ["O", 0.0519, 0.9701, 0.7415], ["Al", 0.6232, 0.7988, 0.7124], ["O", 0.9308, 0.0553, 0.3594], ["Al", 0.3807, 0.2477, 0.4473], ["Al", 0.6132, 0.5415, 0.4098], ["O", 0.6954, 0.4262, 0.5651], ["O", 0.7626, 0.5854, 0.8159], ["Al", 0.6047, 0.1491, 0.6191], ["Ti", 0.1676, 0.7338, 0.3458], ["Al", 0.1424, 0.7189, 0.6139], ["O", 0.4252, 0.553, 0.5506], ["O", 0.438, 0.3539, 0.5918], ["O", 0.7386, 0.1224, 0.3466], ["O", 0.6899, 0.875, 0.355], ["Ti", 0.056, 0.4273, 0.5766], ["O", 0.5109, 0.998, 0.3225], ["O", 0.9726, 0.6587, 0.5827], ["O", 0.6159, 0.9869, 0.4375], ["Al", 0.9, 0.3102, 0.6664], ["O", 0.2268, 0.8097, 0.556], ["Al", 0.974, 0.7456, 0.5266], ["Al", 0.4727, 0.2702, 0.3453], ["Ti", 0.1271, 0.343, 0.7094], ["Ti", 0.9863, 0.8419, 0.6867], ["O", 0.9171, 0.1984, 0.7088], ["O", 0.2, 0.8964, 0.3462], ["O", 0.957, 0.087, 0.5513], ["Al", 0.7398, 0.3784, 0.3892], ["O", 0.0785, 0.7566, 0.6736], ["O", 0.3867, 0.1458, 0.3898], ["Ti", 0.204, 0.7667, 0.4755], ["O", 0.7258, 0.7141, 0.4026], ["Ti", 0.0392, 0.5095, 0.7752], ["Ti", 0.9056, 0.6902, 0.4129], ["O", 0.258, 0.9325, 0.7488], ["O", 0.178, 0.4347, 0.5275], ["O", 0.3155, 0.8043, 0.2929], ["O", 0.8527, 0.1002, 0.2505], ["Ti", 0.244, 0.067, 0.7392], ["O", 0.6479, 0.0728, 0.7503], ["Ti", 0.6411, 0.1574, 0.8044], ["Ti", 0.8975, 0.3334, 0.4591], ["Ti", 0.7078, 0.7398, 0.4909], ["O", 0.73, 0.3243, 0.4563], ["Al", 0.6409, 0.3092, 0.5159], ["O", 0.6273, 0.6758, 0.7525], ["O", 0.8426, 0.7034, 0.487], ["Ti", 0.4567, 0.2356, 0.8176], ["Al", 0.6014, 0.9591, 0.367], ["O", 0.5529, 0.3525, 0.8694], ["Al", 0.5829, 0.3987, 0.6309], ["O", 0.4851, 0.3765, 0.4001], ["O", 0.0193, 0.2746, 0.3331], ["Al", 0.034, 0.0183, 0.5776], ["O", 0.8687, 0.419, 0.8067], ["Al", 0.2073, 0.7889, 0.7174], ["O", 0.8324, 0.1674, 0.4791], ["O", 0.485, 0.103, 0.8327], ["Al", 0.3249, 0.631, 0.7393], ["O", 0.9996, 0.2852, 0.8864], ["O", 0.1991, 0.6628, 0.7549], ["O", 0.2653, 0.1231, 0.82], ["O", 0.6222, 0.2791, 0.3417], ["O", 0.368, 0.5936, 0.7989], ["Al", 0.3845, 0.9387, 0.5625], ["O", 0.4262, 0.3921, 0.7966], ["O", 0.2311, 0.2783, 0.7161], ["Al", 0.9265, 0.093, 0.4862], ["O", 0.2881, 0.7894, 0.6591], ["O", 0.6368, 0.1758, 0.5473], ["O", 0.9053, 0.4215, 0.617], ["O", 0.8351, 0.9339, 0.4601], ["O", 0.3286, 0.3585, 0.4789], ["Ti", 0.6533, 0.0502, 0.507], ["O", 0.9712, 0.8565, 0.3945], ["Al", 0.6962, 0.6851, 0.8157], ["O", 0.0566, 0.9096, 0.5347], ["O", 0.5017, 0.575, 0.3696], ["Ti", 0.0497, 0.4284, 0.3603], ["O", 0.0591, 0.2009, 0.447], ["O", 0.1706, 0.5904, 0.5947], ["O", 0.84, 0.7335, 0.711], ["O", 0.5285, 0.234, 0.6344], ["Ti", 0.903, 0.3773, 0.8717], ["Al", 0.2134, 0.0212, 0.5137], ["O", 0.9684, 0.9233, 0.6329], ["H", 0.7969, 0.1266, 0.2358], ["H", 0.3448, 0.7459, 0.2866], ["H", 0.3968, 0.8917, 0.3053], ["H", 0.7048, 0.2853, 0.2372], ["H", 0.915, 0.6461, 0.7938], ["H", 0.8139, 0.9311, 0.8874], ["H", 0.2175, 0.1611, 0.8324], ["H", 0.0479, 0.7141, 0.8203]]}, "structure_after_r2scan": {"lattice_angstrom": [[12.271, 0.0, 0.0], [-6.135, 10.627, 0.0], [0.0, 0.0, 24.992]], "sites_fractional": [["Mo", 0.1631, 0.6128, 0.0733], ["Te", 0.8346, 0.2808, 0.0015], ["Te", 0.8365, 0.2821, 0.1407], ["Mo", 0.3317, 0.9467, 0.0723], ["Te", 0.9998, 0.6157, 0.0001], ["Te", 0.9971, 0.614, 0.145], ["Mo", 0.1665, 0.1131, 0.0724], ["Te", 0.8302, 0.7809, 0.0013], ["Te", 0.8327, 0.7826, 0.1448], ["Mo", 0.3334, 0.4477, 0.0734], ["Te", 0.0006, 0.1121, 0.0002], ["Te", 0.0019, 0.1141, 0.1446], ["Mo", 0.4965, 0.7774, 0.0743], ["Te", 0.1684, 0.4493, 0.0012], ["Te", 0.1656, 0.4463, 0.1451], ["Mo", 0.4989, 0.2792, 0.0729], ["Te", 0.1653, 0.9463, 0.0002], ["Te", 0.1657, 0.9468, 0.1446], ["Mo", 0.6642, 0.6141, 0.0739], ["Te", 0.3334, 0.2812, 0.0007], ["Te", 0.3323, 0.2792, 0.1449], ["Mo", 0.832, 0.9492, 0.0729], ["Te", 0.4984, 0.6136, 0.0013], ["Te", 0.498, 0.6124, 0.1465], ["Mo", 0.6622, 0.112, 0.0724], ["Te", 0.3315, 0.7783, 0.0012], ["Te", 0.3299, 0.7795, 0.1449], ["Mo", 0.8332, 0.4506, 0.0716], ["Te", 0.4978, 0.1136, 0.9998], ["Te", 0.4968, 0.1116, 0.1446], ["Mo", 0.9986, 0.7805, 0.0727], ["Te", 0.6636, 0.4488, 0.0013], ["Te", 0.6661, 0.4462, 0.1448], ["Mo", 0.0042, 0.2799, 0.0717], ["Te", 0.6601, 0.9431, 0.0019], ["Te", 0.6639, 0.9472, 0.145], ["O", 0.2284, 0.7356, 0.4087], ["O", 0.1137, 0.4002, 0.7821], ["O", 0.6388, 0.9325, 0.6589], ["O", 0.7473, 0.5353, 0.3953], ["Al", 0.4586, 0.8581, 0.6551], ["Al", 0.7573, 0.0775, 0.7008], ["Al", 0.4024, 0.3604, 0.7286], ["Al", 0.384, 0.4324, 0.3559], ["O", 0.6395, 0.729, 0.6534], ["O", 0.5299, 0.4626, 0.6878], ["O", 0.8325, 0.8422, 0.8232], ["O", 0.3317, 0.71, 0.4923], ["O", 0.7154, 0.7823, 0.5573], ["O", 0.4629, 0.7742, 0.7145], ["O", 0.739, 0.5392, 0.6514], ["O", 0.5813, 0.6297, 0.8626], ["Ti", 0.8443, 0.9116, 0.3899], ["O", 0.467, 0.9441, 0.5071], ["O", 0.0747, 0.5093, 0.8577], ["O", 0.2329, 0.1292, 0.4597], ["Ti", 0.2162, 0.0334, 0.3912], ["Ti", 0.9054, 0.9646, 0.7756], ["Al", 0.6366, 0.8343, 0.6014], ["Al", 0.8837, 0.1371, 0.8628], ["O", 0.5983, 0.5636, 0.4813], ["O", 0.26, 0.0866, 0.6636], ["Al", 0.8395, 0.524, 0.6041], ["O", 0.6926, 0.2218, 0.2482], ["O", 0.4704, 0.8123, 0.3871], ["O", 0.2816, 0.429, 0.8792], ["O", 0.4817, 0.9994, 0.6207], ["Al", 0.4791, 0.8392, 0.4587], ["O", 0.3536, 0.0721, 0.5546], ["Al", 0.5722, 0.7473, 0.3885], ["Ti", 0.4248, 0.5189, 0.8392], ["O", 0.9599, 0.1053, 0.8108], ["Al", 0.0924, 0.211, 0.3754], ["O", 0.6363, 0.3074, 0.7858], ["O", 0.7424, 0.1926, 0.6542], ["O", 0.1356, 0.5766, 0.3217], ["O", 0.4096, 0.218, 0.7404], ["O", 0.4982, 0.3029, 0.4963], ["O", 0.2358, 0.3746, 0.3867], ["O", 0.0758, 0.4284, 0.4323], ["O", 0.8873, 0.4014, 0.3805], ["Al", 0.1415, 0.4065, 0.8543], ["Al", 0.8737, 0.1449, 0.3175], ["Al", 0.185, 0.3735, 0.4618], ["O", 0.6773, 0.9694, 0.5526], ["O", 0.4068, 0.349, 0.3054], ["O", 0.0333, 0.7029, 0.4718], ["Al", 0.6777, 0.6264, 0.6911], ["O", 0.9982, 0.6737, 0.3656], ["Ti", 0.3286, 0.6324, 0.5547], ["O", 0.0539, 0.3428, 0.6322], ["O", 0.7781, 0.1992, 0.8509], ["O", 0.4576, 0.7681, 0.5955], ["O", 0.9475, 0.4299, 0.5181], ["O", 0.2539, 0.5092, 0.6946], ["O", 0.7702, 0.9468, 0.7348], ["Ti", 0.3442, 0.179, 0.6074], ["Ti", 0.4625, 0.4475, 0.5252], ["O", 0.0084, 0.6767, 0.7888], ["O", 0.8017, 0.0033, 0.8997], ["Ti", 0.719, 0.4387, 0.8394], ["Al", 0.6354, 0.1648, 0.3103], ["O", 0.2365, 0.9333, 0.4618], ["O", 0.8045, 0.4342, 0.8996], ["O", 0.1638, 0.1236, 0.3568], ["O", 0.2011, 0.1408, 0.5685], ["O", 0.5734, 0.7639, 0.4622], ["O", 0.9859, 0.4467, 0.7137], ["O", 0.0555, 0.9774, 0.741], ["Al", 0.6259, 0.8064, 0.7123], ["O", 0.9321, 0.0685, 0.3599], ["Al", 0.3831, 0.2599, 0.4468], ["Al", 0.614, 0.5534, 0.4101], ["O", 0.6983, 0.4363, 0.565], ["O", 0.7678, 0.591, 0.813], ["Al", 0.6063, 0.1586, 0.6197], ["Ti", 0.1687, 0.7452, 0.3453], ["Al", 0.1455, 0.7286, 0.6141], ["O", 0.426, 0.5634, 0.55], ["O", 0.4419, 0.3656, 0.5915], ["O", 0.7413, 0.1362, 0.3483], ["O", 0.6911, 0.8877, 0.3559], ["Ti", 0.0571, 0.437, 0.5762], ["O", 0.5142, 0.0131, 0.3228], ["O", 0.9752, 0.6687, 0.5825], ["O", 0.6208, 0.0009, 0.4384], ["Al", 0.9034, 0.3176, 0.6661], ["O", 0.2287, 0.8209, 0.5564], ["Al", 0.9766, 0.7568, 0.5268], ["Al", 0.4738, 0.2832, 0.3444], ["Ti", 0.1319, 0.3537, 0.7093], ["Ti", 0.9908, 0.8506, 0.6866], ["O", 0.9202, 0.2036, 0.7067], ["O", 0.2007, 0.9078, 0.3482], ["O", 0.9598, 0.0977, 0.5514], ["Al", 0.7403, 0.3905, 0.3896], ["O", 0.0803, 0.7623, 0.674], ["O", 0.3886, 0.1589, 0.3893], ["Ti", 0.2056, 0.7774, 0.475], ["O", 0.7257, 0.7262, 0.4035], ["Ti", 0.0415, 0.5145, 0.7767], ["Ti", 0.9061, 0.702, 0.4128], ["O", 0.2607, 0.9394, 0.7481], ["O", 0.1781, 0.4446, 0.5265], ["O", 0.3156, 0.8218, 0.2925], ["O", 0.851, 0.1047, 0.2519], ["Ti", 0.2469, 0.0743, 0.7398], ["O", 0.6481, 0.078, 0.7491], ["Ti", 0.6415, 0.1614, 0.8042], ["Ti", 0.8994, 0.3472, 0.4594], ["Ti", 0.71, 0.7513, 0.4906], ["O", 0.7308, 0.3354, 0.4564], ["Al", 0.6419, 0.3193, 0.5159], ["O", 0.6317, 0.684, 0.7517], ["O", 0.8454, 0.7158, 0.487], ["Ti", 0.4616, 0.2435, 0.8181], ["Al", 0.6031, 0.9731, 0.3674], ["O", 0.5579, 0.358, 0.8686], ["Al", 0.5864, 0.4089, 0.6307], ["O", 0.4864, 0.3892, 0.4], ["O", 0.021, 0.2872, 0.3332], ["Al", 0.0369, 0.0288, 0.5775], ["O", 0.8728, 0.4246, 0.8065], ["Al", 0.2091, 0.7944, 0.7179], ["O", 0.8369, 0.1823, 0.481], ["O", 0.4857, 0.1078, 0.8315], ["Al", 0.3278, 0.638, 0.739], ["O", 0.0012, 0.2869, 0.8847], ["O", 0.2025, 0.6691, 0.755], ["O", 0.2694, 0.1357, 0.817], ["O", 0.6229, 0.2918, 0.3429], ["O", 0.3732, 0.5994, 0.7972], ["Al", 0.3861, 0.9496, 0.563], ["O", 0.4363, 0.4022, 0.7955], ["O", 0.2366, 0.2888, 0.7144], ["Al", 0.929, 0.1053, 0.4864], ["O", 0.2907, 0.798, 0.659], ["O", 0.638, 0.1867, 0.5478], ["O", 0.9079, 0.4303, 0.6169], ["O", 0.8381, 0.9474, 0.4598], ["O", 0.33, 0.3689, 0.4791], ["Ti", 0.6568, 0.0629, 0.5075], ["O", 0.9703, 0.867, 0.3944], ["Al", 0.7008, 0.6905, 0.815], ["O", 0.0594, 0.9211, 0.5338], ["O", 0.5029, 0.5878, 0.3704], ["Ti", 0.049, 0.4405, 0.3598], ["O", 0.0613, 0.2118, 0.4471], ["O", 0.173, 0.6006, 0.5941], ["O", 0.8436, 0.7433, 0.7098], ["O", 0.5297, 0.2435, 0.6343], ["Ti", 0.9057, 0.3803, 0.8728], ["Al", 0.2168, 0.0332, 0.5139], ["O", 0.9733, 0.9317, 0.6323], ["H", 0.7995, 0.1325, 0.2339], ["H", 0.3393, 0.77, 0.2723], ["H", 0.3981, 0.9063, 0.304], ["H", 0.6982, 0.2971, 0.2339], ["H", 0.9179, 0.6515, 0.7949], ["H", 0.8084, 0.9317, 0.8885], ["H", 0.208, 0.1264, 0.8433], ["H", 0.0525, 0.7217, 0.8207]]}, "definitions": "The barrier for holes is the channel's valence edge less the insulator's, and that for electrons is the insulator's conduction edge less the channel's. By our own rule, the glass's valence edge passes over one filled level for every 20 anions, which in oxides usually puts it 0.2 to 0.7 eV under the highest, and with nitrogen can put it further. Its conduction edge passes over up to as many empty levels that are spread over fewer than ten atoms.", "run_times": ["r²SCAN and HSE06 on the channel in our DFT code, 2 runs (3 to 12 atoms): 17 to 235 s each on 16 vCPUs (AMD EPYC, Intel Xeon).", "melt, quench and vibrations of the glass with PET-MAD, 6 runs (116 atoms): 2,642 to 3,675 s each on 4 vCPUs (AMD EPYC).", "r²SCAN relaxation of the glass in our DFT code, 6 runs (116 atoms): 158 to 396 s each on 16 vCPUs (AMD EPYC, Intel Xeon).", "levels of the glass in our DFT code, once with HSE06 and twice with dielectric-dependent PBE0, 6 runs (116 atoms): 231 to 496 s each on 16 vCPUs (AMD EPYC, Intel Xeon).", "melt and quench of the film with PET-MAD, 16 runs (166 atoms): 1,756 to 3,753 s each on 4 vCPUs (AMD EPYC, Intel Xeon).", "relaxation of the sheet on the film with PET-MAD and D3, 16 runs (202 atoms): 472 to 1,254 s each on 4 vCPUs (AMD EPYC).", "r²SCAN+rVV10 relaxation of the stack in our DFT code, 16 runs (202 atoms): 132 to 558 s each on 16 vCPUs (AMD EPYC, Intel Xeon)."]}